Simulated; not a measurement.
{"material": "amorphous Si₄O₅N₂", "defect": "interstitial Ag", "method": "These results are calculated by density functional theory, in the hybrid HSE06 unless a key names another functional. The film is modelled by 6 periodic cells, with no surface, which were chosen from 32 for a low energy, a wide gap and few dangling bonds. First learned NEP potentials quenched them from the melt at about 4 K/ps and a chosen density, with springs against gas molecules, and the learned PET-MAD-S 1.6 annealed those. r²SCAN then aged each by keeping whichever of over 100 local disturbances lowered it, and r²SCAN+rVV10 relaxed it to zero stress. Plain r²SCAN then relaxed its atoms once more. Each site is a random hollow of a cell. The film only relaxes about the defect, and isn't melted or annealed with it, so an impurity that was there during growth may be bonded otherwise. The search can move the defect by a bond or more, and to another place at each charge. Our plane-wave PAW DFT code relaxed each charge at fixed volume and spin, first in r²SCAN (500 eV) from distorted starts and from the neighbouring charges' structures, and then in HSE06 (450 eV) from the best of those, at the k-point (¼, ¼, ¼), with Γ too for the band edges. Spin–orbit coupling and zero-point motion are left out. Charged cells have Kumagai and Oba's correction, and vertical levels that of Gake et al., both in our own code, with the film's dielectric constants from perturbation theory in r²SCAN, at Γ in one to three of its cells.", "known_error": "In our tests, mostly on vacancies, H and main-group guests in oxides and nitrides, a site's thermodynamic level in HSE06 moved by 0.05 eV in VASP at the same structures (root mean square), by 0.2 in a cell four times as large, and by 0.2 with 60% more starts, which moved a mean of six sites by 0.1. Most hardly moved, and a few by 1 eV or more. Those starts moved HSE06's vertical levels by 0.4 eV, and formation energies in both HSE06 and r²SCAN by 0.2, apart from two sites in Si₃N₄. Where we compared them, HSE06's gaps of such cells lay from about 1.5 eV under measured ones (SiO₂ and AlN) to about 1 over (Nb₂O₅), so whether a level near an edge is in a real film's gap isn't settled.", "check_against_measurements": "We found no measured level of an identified defect in an amorphous nitride. In HSE06, eleven vertical levels in amorphous oxides were 0.9 eV from measured absorption, photoemission and detrapping energies (root mean square), which misses our bar of 0.6, though an absorption also has the attraction that these leave out. The error in a change was 1.2 eV, against 2.1 for predicting none. HSE06's thermodynamic levels in two silicate glasses failed against redox potentials in melts: under 80% of pairs were in order, and changes were worse than predicting none. A melt compensates each charge and these cells don't, and the errors follow the defect's charge, by about 1 eV for each unit.", "warnings": ["Some of these results are doubtful; see the notes after them."], "definitions": "A level is the Fermi level at which two relaxed charges are equal in energy, whatever barrier lies between them. A vertical level keeps the atoms of its first charge, and has no attraction between electron and hole. Each method's edges are its own highest filled and lowest empty levels of the same cell with nothing added. They can be tail states, and they and the film's own traps can lie on the miscoordinated atoms that a fast quench leaves. U is the level at which a charge gains an electron less that at which it loses one. It is given only at sites where every carrier is on or beside the defect, and the spin on the Ag changes in both steps with no bond between anions made or broken, so its mean needn't be the difference of the mean levels. A carrier counts as spread if under about half of it lies in a sphere of 15 atoms' volume. So small a cell can't hold a shallow, hydrogen-like state. A state with no unpaired electron is spin-restricted. Each method has its own state of each charge, which is the lowest that it found, except that one with a spread carrier has to be 0.7 eV lower to count, and one with a carrier trapped elsewhere 0.5 eV. Charges that weren't tried can be lower, as the film itself can trap further carriers. A bond is any contact within 0.45 Å of the covalent radii's sum that no third atom bridges at over 80°. Formation energies have the Fermi level at the method's own valence edge, and exchange atoms with fcc Ag. They leave out what the glass itself gained, where undoing the defect shows a gain. If the Ag held all the change, its formal valence would be the charge. An atom's spin or share is that in its Voronoi cell.", "charges_tried": ["+2", "+1", "0", "−1"], "charges_left_out_as_too_large_for_the_cell": ["+3"], "site": "6 of 6", "place_angstrom": [2.96, 11.22, 7.85], "the_host_cells_atoms_by_number_of_bonds_in_r2scan": {"N": {"2": 1, "3": 19}, "O": {"2": 50}, "Si": {"3": 1, "4": 39}}, "structure_before_relaxing_made_from_the_r2scan_host": {"lattice_angstrom": [[11.639, 0.125, -0.219], [0.125, 11.409, -0.137], [-0.219, -0.137, 11.221]], "positions_angstrom": {"N1": [8.12, 10.41, 4.03], "N2": [9.36, 0.56, 6.52], "N3": [5.11, 6.68, 9.82], "N4": [4.92, 9.62, 1.82], "N5": [10.39, 4.58, 4.05], "N6": [7.69, 3.04, 0.42], "N7": [8.94, 5.2, 1.93], "N8": [-0.1, 7.8, 9.24], "N9": [3.77, 2.01, 8.81], "N10": [6.03, 2.82, 7.15], "N11": [2.62, 10.43, 1.35], "N12": [6.72, 1.04, 2.52], "N13": [0.15, 7.5, 0.45], "N14": [10.82, 1.34, 8.37], "N15": [5.14, 2.8, 1.83], "N16": [5.77, 8.65, 4.25], "N17": [9.09, 8.79, 10.3], "N18": [6.52, 9.17, 8.76], "N19": [7.24, 10.09, 6.27], "N20": [10.32, 3.21, 6.05], "O21": [1.63, 0.79, 9.92], "O22": [9.0, 10.52, 8.47], "O23": [10.14, 2.74, 1.54], "O24": [1.78, 6.83, 2.58], "O25": [3.99, 0.15, 11.02], "O26": [11.39, 1.98, 3.76], "O27": [6.8, 8.66, 0.02], "O28": [10.94, 6.97, 2.81], "O29": [6.47, 1.94, 9.36], "O30": [1.51, 8.33, 7.02], "O31": [6.81, 4.61, 9.1], "O32": [7.72, 3.83, 5.15], "O33": [6.71, 7.11, 2.31], "O34": [9.65, 4.24, 10.77], "O35": [1.25, 3.5, 5.06], "O36": [3.26, 4.7, 9.05], "O37": [4.26, 7.05, 2.67], "O38": [3.21, 3.71, 6.64], "O39": [8.88, 7.87, 1.41], "O40": [0.13, 2.66, 10.81], "O41": [3.54, 6.96, 7.78], "O42": [3.2, 2.75, 0.05], "O43": [8.24, 10.43, 1.23], "O44": [1.72, 5.82, 6.23], "O45": [9.09, 5.71, 6.29], "O46": [4.17, 9.08, 10.32], "O47": [1.31, 2.94, 8.44], "O48": [11.62, 4.85, 1.42], "O49": [5.34, 0.11, 7.84], "O50": [7.44, 6.06, 0.03], "O51": [4.67, 9.39, 6.62], "O52": [8.29, 7.85, 5.11], "O53": [3.16, 5.06, 4.18], "O54": [0.12, 10.09, -0.1], "O55": [5.31, 2.63, 4.48], "O56": [4.01, 0.62, 3.23], "O57": [0.45, 9.22, 2.4], "O58": [0.14, 0.42, 1.9], "O59": [3.25, 4.86, 1.61], "O60": [8.62, 7.87, 7.78], "O61": [3.39, 7.6, 5.29], "O62": [9.38, 0.69, 2.84], "O63": [10.71, 7.83, 6.32], "O64": [7.2, 1.27, 5.3], "O65": [5.22, 4.52, -0.13], "O66": [11.38, 10.12, 7.49], "O67": [0.38, 5.12, 10.25], "O68": [3.37, 9.87, 4.19], "O69": [2.34, 6.84, 10.17], "O70": [8.63, 2.96, 8.0], "Si71": [11.46, 4.39, -0.17], "Si72": [0.51, 1.89, 9.44], "Si73": [4.17, 3.78, 0.84], "Si74": [3.1, 5.95, 2.8], "Si75": [10.68, 1.49, 2.4], "Si76": [2.38, 4.53, 5.5], "Si77": [6.56, 2.73, 5.54], "Si78": [10.83, 8.68, 10.42], "Si79": [4.06, 10.2, 0.36], "Si80": [3.13, 1.33, 10.28], "Si81": [7.97, 6.51, 1.48], "Si82": [9.78, 2.12, 7.2], "Si83": [5.96, 10.03, 7.37], "Si84": [7.32, 9.12, 4.83], "Si85": [7.12, 3.17, 8.47], "Si86": [9.25, 4.4, 5.37], "Si87": [10.52, 5.41, 2.57], "Si88": [3.54, 6.28, 9.24], "Si89": [11.34, 3.29, 4.67], "Si90": [5.46, 8.11, 2.62], "Si91": [0.43, 7.6, 2.13], "Si92": [8.14, 11.36, 5.52], "Si93": [6.05, 5.34, 10.33], "Si94": [9.06, 3.79, 0.85], "Si95": [4.32, 8.9, 5.12], "Si96": [8.29, 9.09, 8.79], "Si97": [2.52, 7.18, 6.57], "Si98": [2.87, 3.36, 8.21], "Si99": [8.32, 9.03, 0.45], "Si100": [0.73, 6.69, 10.3], "Si101": [0.03, 8.41, 7.64], "Si102": [8.13, 11.3, 2.59], "Si103": [9.18, 7.32, 6.36], "Si104": [0.88, 10.41, 1.33], "Si105": [5.59, 8.34, 9.97], "Si106": [10.26, 11.23, 7.73], "Si107": [6.69, 2.3, 1.39], "Si108": [5.2, 1.7, 3.16], "Si109": [5.31, 1.65, 8.22], "Si110": [3.7, 10.49, 2.74], "Ag111": [2.96, 11.22, 7.85]}}, "gap_in_hse06_ev": 5.7, "gap_in_r2scan_ev": 4.69, "levels": [{"charges": "+2/+1", "above_valence_edge_in_hse06_ev": -0.26, "below_conduction_edge_in_hse06_ev": 5.96, "above_valence_edge_in_r2scan_ev": -0.7, "notes_on_hse06": ["Here it lies below the valence edge, so charge +2 is at best metastable.", "Here a carrier lies mainly on the film's atoms beyond the defect's first neighbours at charge +2, in a trap that the film has anyway or that the defect made."]}, {"charges": "+1/0", "above_valence_edge_in_hse06_ev": 3.37, "below_conduction_edge_in_hse06_ev": 2.33, "above_valence_edge_in_r2scan_ev": 2.74}, {"charges": "0/−1", "above_valence_edge_in_hse06_ev": 4.99, "below_conduction_edge_in_hse06_ev": 0.71, "above_valence_edge_in_r2scan_ev": 4.08}], "vertical_levels": [{"from_charge": "+1", "to_charge": "0", "above_valence_edge_in_hse06_ev": 4.64, "below_conduction_edge_in_hse06_ev": 1.06}, {"from_charge": "0", "to_charge": "+1", "above_valence_edge_in_hse06_ev": 2.18, "below_conduction_edge_in_hse06_ev": 3.52}, {"from_charge": "0", "to_charge": "−1", "above_valence_edge_in_hse06_ev": 5.6, "below_conduction_edge_in_hse06_ev": 0.1}, {"from_charge": "−1", "to_charge": "0", "above_valence_edge_in_hse06_ev": 3.41, "below_conduction_edge_in_hse06_ev": 2.29}], "u_by_charge_in_hse06_ev": {"0": 1.62}, "states_in_hse06": [{"charge": "+2", "unpaired_electrons": 1, "carriers": "some trapped elsewhere in the film", "formation_energy_in_r2scan_ev": 0.57, "correction_included_in_hse06_ev": 1.7, "bonds_of_the_added_Ag": "O at 2.53, O at 2.54 Å", "atoms_with_most_spin": [{"atom": "N7", "spin": 0.66, "from_the_added_atom_angstrom": 9.4, "bonds": "Si at 1.76, Si at 1.78, Si at 1.84 Å"}, {"atom": "N5", "spin": 0.2, "from_the_added_atom_angstrom": 7.5, "bonds": "Si at 1.71, Si at 1.76, Si at 1.78 Å"}], "unpaired_electrons_tried_in_either_method": [1], "starts": {"HSE06": 3, "r²SCAN": 15}, "largest_force_ev_per_angstrom": 0.035, "relaxed_positions_of_atoms_that_moved_over_0.15_angstrom": {"N5": [10.26, 4.56, 3.97], "O35": [1.12, 3.63, 4.96], "O50": [7.36, 5.91, 0.15], "Ag111": [2.46, 10.58, 7.86]}}, {"charge": "+1", "unpaired_electrons": 0, "carriers": "on or beside the defect", "lowest_of_the_charges_tried_at_fermi_levels": "below 3.37 eV", "formation_energy_in_r2scan_ev": -0.14, "correction_included_in_hse06_ev": 0.61, "bonds_of_the_added_Ag": "O at 2.49, O at 2.53 Å", "unpaired_electrons_tried_in_either_method": [0, 2], "starts": {"HSE06": 2, "r²SCAN": 12}, "largest_force_ev_per_angstrom": 0.018, "relaxed_positions_of_atoms_that_moved_over_0.15_angstrom": {"Ag111": [2.46, 10.54, 7.96]}}, {"charge": "0", "unpaired_electrons": 1, "carriers": "on or beside the defect", "lowest_of_the_charges_tried_at_fermi_levels": "above 3.37 eV and below 4.99 eV", "formation_energy_in_r2scan_ev": 2.6, "bonds_of_the_added_Ag": "none", "atoms_with_most_spin": [{"atom": "Ag111", "spin": 0.7}], "unpaired_electrons_tried_in_either_method": [1], "starts": {"HSE06": 2, "r²SCAN": 20}, "largest_force_ev_per_angstrom": 0.012, "relaxed_positions_of_atoms_that_moved_over_0.15_angstrom": {"Ag111": [1.87, 11.72, 6.02]}}, {"charge": "−1", "unpaired_electrons": 0, "carriers": "on or beside the defect", "lowest_of_the_charges_tried_at_fermi_levels": "above 4.99 eV", "formation_energy_in_r2scan_ev": 6.68, "correction_included_in_hse06_ev": 0.09, "bonds_of_the_added_Ag": "Si at 2.62 Å", "unpaired_electrons_tried_in_either_method": [0], "starts": {"HSE06": 1, "r²SCAN": 20}, "largest_force_ev_per_angstrom": 0.027, "relaxed_positions_of_atoms_that_moved_over_0.15_angstrom": {"N6": [7.59, 3.17, 0.37], "O23": [10.0, 2.63, 1.33], "O26": [11.51, 2.16, 3.42], "O35": [1.19, 3.86, 4.79], "O53": [3.3, 5.18, 4.25], "O58": [0.04, 0.34, 1.78], "O66": [11.29, 10.06, 7.61], "Si89": [11.48, 3.09, 4.76], "Ag111": [1.28, 12.32, 5.83]}}], "notes_on_the_results": {"warnings": ["HSE06 often shares a hole between two O in silica, as at five of our six sites of Al there, where spin resonance finds it on one."]}}